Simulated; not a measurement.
{"formula": "VMnSb", "space_group": "F-43m", "property": "Mössbauer parameters", "of": {"nucleus": "121Sb"}, "method": {"name": "r²SCAN", "program": "dft", "known_error": "In our tests its isomer shifts missed 16 measured ones by 0.5 mm/s on average, and its quadrupole couplings missed 83 measured ones of various elements, three of them Sb's, by 10% in the median."}, "notes": ["The parameters are for atoms at rest. Velocities are for the γ ray of 37.13 keV.", "The hyperfine field rests on the calculated magnetic order, leaves out its orbital and dipolar parts, and isn't given as a value. At Sb in Pd₂MnSb it was 15% too large (Phys. Rev. C 13, OSTI 7362589).", "The isomer shift is against InSb, from the density at the nucleus by a straight line that is fitted to the measured shifts of 16 sites. In our tests that line put InSb itself at +0.47 mm/s, and not at zero. How well it ranks similar crystals hasn't been tested.", "The values leave out spin–orbit coupling.", "The remaining notes are on the crystal's structure and ground state.", "r²SCAN can give a metal moments that are too large, or that the real one lacks, and can choose the wrong order.", "r²SCAN's large moments on V or Mn made several metals' volumes over 5% too large in our tests."], "values": {"sites": {"Sb": {"isomer_shift_mm_per_s": 2.48, "quadrupole_coupling_mm_per_s": 0, "contact_hyperfine_field_T": null}}}, "structure": {"cell": {"a": 6.093}, "sites": [["V", "4a", 0, 0, 0], ["Mn", "4c", 0.25, 0.25, 0.25], ["Sb", "4b", 0.5, 0.5, 0.5]], "relaxed_in": "r²SCAN", "starting_structure": "a calculated one from the Open Quantum Materials Database"}, "ground_state": {"method": "r²SCAN", "program": "dft", "energy_above_hull_meV_per_atom": 69, "magnetic_order": "ferrimagnetic"}, "notes_on_the_results": {"notes": ["At Sb the calculation gives a contact hyperfine field of +6.1 T, counted as positive along the crystal's net spin moment.", "By Löwdin's projections, Sb's valence shell holds 1.61 s and 4.05 p electrons. These counts move charge from anions to cations, so they compare only between sites with like neighbours, and to about 0.03 electron. In a few test crystals an s electron was worth about −19 mm/s of shift, and a p electron +1.", "The remaining notes are on the crystal's structure and ground state.", "The crystal lies 69 meV per atom above another structure of this formula, one from our own calculations in space group P4/nmm."]}, "run_times": {"this_property": ["r²SCAN single point with electric field gradients (3 atoms, 26×26×26 k-mesh, spin-polarised): 59 s on 16 vCPUs (Intel Xeon).", "r²SCAN single point with electric field gradients (3 atoms, 19×19×19 k-mesh, spin-polarised): 75 s on 4 vCPUs (Intel Xeon).", "r²SCAN single point (3 atoms, 16×16×16 k-mesh, spin-polarised): 51 s on 4 vCPUs (Intel Xeon).", "Together these used 24 vCPU-minutes."]}}